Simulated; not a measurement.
{"formula": "ScCo2Al", "space_group": "Pmma", "property": "relaxed structure and formation energy", "method": {"name": "r²SCAN", "program": "dft", "known_error": "On magnetic metals in our tests, it missed measured formation enthalpies by 0.08 eV per atom and volumes by 2% on average. Its competing phases and elements may have used any of our builds. Put on one zero, their energies agreed within 0.13 meV per atom in nine of ten, but about one magnetic run in fifty ended in another state."}, "notes": ["The hull is built from a list of measured and predicted phases of these elements, in the same method. Most of those were relaxed by a learned potential and then loosely by DFT, which in a few left the potential's cell as it was.", "In our tests the cohesive energies of 22 transition metals missed by 0.4 eV per atom on average, and a compound carries its elements' errors in proportion.", "The states at the Fermi level are averaged over about 0.1 eV.", "A label such as Co1 counts that element's sites, in the structure's order.", "The formation energy is relative to hcp Sc (ferromagnetic in r²SCAN, unlike the real metal; the moments lower that metal by about 40 meV per Sc atom), ferromagnetic fcc Co (lower in r²SCAN than its usual form) and fcc Al.", "r²SCAN puts the magnetic metals Cr, Fe and Co too low in energy beside many of their compounds, so one that has been made can seem unstable, most of all where that element is among its competing phases. In our tests, the formation energies of CoSb, Co₂P, Zr₂Co, HfCo₂, FeGe, FeSi and Cr₃Si lay about 0.1 to 0.2 eV per atom above measured ones, but those of Pt's alloys with Cr or Fe (CrPt₃, FePt, FePt₃ and Fe₃Pt) lay about as far below.", "r²SCAN can give a metal moments that are too large, or that the real one lacks, and can choose the wrong order."], "caution": "Some of these results are doubtful; see the notes after them.", "structure": {"cell": {"a": 4.662, "b": 3.96, "c": 6.484}, "sites": [["Sc", "2e", 0.25, 0, 0.3059], ["Co", "2b", 0, 0.5, 0], ["Co", "2e", 0.25, 0, 0.8864], ["Al", "2f", 0.25, 0.5, 0.6459]], "relaxed_in": "r²SCAN", "before_relaxation": {"source": "a guess, made by putting other elements into a known structure and scaling its cell", "space_group": "Pmma", "cell": {"a": 4.739, "b": 3.802, "c": 6.764}, "sites": [["Sc", "2e", 0.25, 0, 0.2808], ["Co", "2b", 0, 0.5, 0], ["Co", "2e", 0.25, 0, 0.9081], ["Al", "2f", 0.25, 0.5, 0.6514]]}}, "values": {"formation_energy_eV_per_atom": -0.326, "energy_above_hull_meV_per_atom": 95, "cohesive_energy_eV_per_atom": 4.59, "band_gap_eV": 0.0, "states_at_fermi_level_per_eV_per_atom": 0.65, "unenhanced_sommerfeld_coefficient_mJ_per_K2_per_mol_of_atoms": 1.54, "density_g_per_cm3": 5.27, "volume_Å3_per_atom": 14.96, "magnetic_order": "ferromagnetic", "kind_of_order_is_decided_in_this_method": false, "net_moment_μB_per_formula_unit": 2.85, "dimensions_of_bonding": 3, "is_polar": false, "nearest_neighbours_Å": {"Co–Co": 2.33, "Co–Al": 2.52, "Sc–Co": 2.64}, "neighbours": {"Sc": "7 Co (2 at 2.64, 1 at 2.72 and 4 at 3.04 Å), 6 Al (2 at 2.96 and 4 at 3.07 Å) and 2 Sc at 3.43 Å", "Co1": "6 Co (2 at 2.33 and 4 at 2.41 Å), 2 Al at 2.58 Å and 4 Sc at 3.04 Å [distorted icosahedron]", "Co2": "6 Co (4 at 2.41 and 2 at 2.76 Å), 2 Al at 2.52 Å and 3 Sc (2 at 2.64 and 1 at 2.72 Å)", "Al": "4 Co (2 at 2.52 and 2 at 2.58 Å), 6 Sc (2 at 2.96 and 4 at 3.07 Å) and 2 Al at 3.00 Å"}, "lowest_mixture_of_other_formulas": [{"formula": "Sc2Co3Al", "space_group": "P6_3/mmc", "share_of_atoms": 0.75, "formation_energy_eV_per_atom": -0.382, "structure_is_from": "Alexandria"}, {"formula": "CoAl", "space_group": "Pm-3m", "share_of_atoms": 0.25, "formation_energy_eV_per_atom": -0.537, "structure_is_from": "the Materials Project"}], "energy_above_that_mixture_meV_per_atom": 95}, "notes_on_the_results": {"notes": ["DFT reaches this structure both by itself and after a learned potential has taken the relaxation's first steps. No distortion of lower symmetry was looked for, except any that an order of spins or orbitals brings, so the crystal may be unstable against one.", "Another structure of this formula, one from the Materials Project in space group Fm-3m, lies 90 meV per atom below the crystal. That structure has a formation energy of −0.416 eV per atom and 13.0 Å³ per atom, and is listed with 4 atoms in its primitive cell. On its own mesh of k-points, that structure's gap is zero in r²SCAN.", "The magnetic order is undecided, since the lowest states are too close to rank with confidence."]}, "run_times": {"relaxation_and_ground_state": ["The learned potential PET-OMat, first guess at the structure, which DFT may not use (8 atoms): 9 s on 4 vCPUs (AMD EPYC).", "r²SCAN single point, 6 runs (8 atoms): from 10 s (400 k-points, light settings) to 36 s (400 k-points, spin-polarised, light settings) on 4 vCPUs (Intel Xeon), summing to 1.9 min.", "r²SCAN single point, 19 runs (spin-polarised): from 7 s (16 atoms, 192 k-points, light settings) to 74 s (16 atoms, 384 k-points) on 16 vCPUs, summing to 7.3 min.", "r²SCAN relaxation, 3 runs (spin-polarised): from 22 s (8 atoms, 320 k-points, 7 steps) to 64 s (16 atoms, 150 k-points, 10 steps) on 16 vCPUs (Intel Xeon), summing to 2.3 min.", "r²SCAN relaxation (8 atoms, 120 k-points, spin-polarised, 7 steps): 27 s on 4 vCPUs (Intel Xeon).", "r²SCAN single point (8 atoms, 400 k-points, spin-polarised, light settings): 6.9 min on 4 vCPUs (Intel Xeon).", "r²SCAN single point with band energies (8 atoms, 756 k-points, bands at 308 k-points, spin-polarised): 16 s on 16 vCPUs (AMD EPYC).", "Together these used 3.3 vCPU-hours."]}}